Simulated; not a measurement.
{"formula": "Ca2NiTa2O8", "space_group": "C2/c", "property": "effective masses", "method": {"name": "r²SCAN+U without spin–orbit coupling or phonons, as the bare bands' conductivity masses, averaged over each edge's carriers at 300 K", "program": "The DFT code and BoltzTraP2 26.3.1"}, "notes": ["A carrier's mass is the harmonic mean over directions.", "The distance to the next band is the least at one k-point, among the states within 0.1 eV of the edge.", "A density-of-states mass is that of one band with both spins which would hold as many carriers.", "The moments are held in their order, which a real crystal may have lost at 300 K. Another order, even of nearly the same energy, can halve or double a heavy mass.", "Values are capped at 50 mₑ. A heavier mass is only rough, and the interpolation's noise can make it far too light.", "These masses can depend strongly on the U, and with the same U two codes differed by a quarter in one of our tests. Real carriers in such a crystal may hop as small polarons, which are left out.", "Coordinates of k are in the reciprocal axes of the conventional cell.", "The remaining notes are on the crystal's structure and ground state.", "In our tests on oxides of divalent Mn or Ni, the gap in r²SCAN with a U was mostly too narrow, by up to 1.8 eV.", "r²SCAN+U can choose the wrong magnetic order, or give one to a crystal that really has none."], "caution": "Some of these results are doubtful; see the notes after them.", "structure": {"cell": {"a": 18.659, "b": 6.214, "c": 5.414, "beta": 91.31}, "sites": [["Ca", "8f", 0.2072, 0.1857, 0.2439], ["Ni", "4e", 0, 0.1321, 0.25], ["Ta", "8f", 0.1096, 0.347, 0.7592], ["O", "8f", 0.056, 0.1413, 0.5856], ["O", "8f", 0.068, 0.3712, 0.0966], ["O", "8f", 0.1804, 0.4443, 0.5078], ["O", "8f", 0.1837, 0.1488, 0.8433]], "relaxed_in": "r²SCAN+U (U = 2.4 eV on Ni)", "starting_structure": "a calculated one from the Materials Project"}, "values": {"electron_mass_mₑ": 3.7, "electron_masses_by_direction_mₑ": {"along c": 2.1, "along b": 2.9, "normal to the bc plane": "over 50"}, "electron_density_of_states_mass_mₑ": 2.9, "effective_density_of_conduction_states_at_300_K_per_cm3": 1.3e+20, "conduction_bottom_at": "Γ", "distance_to_the_next_conduction_band_of_its_spin_eV": 0.04, "distance_to_the_conduction_bottom_of_the_other_spin_eV": 0.57, "hole_mass_mₑ": 4.6, "hole_masses_by_direction_mₑ": {"at 15° from the normal to the ab plane": 2.3, "at 15° from a": 6.3, "along b": 17}, "hole_density_of_states_mass_mₑ": 4.1, "effective_density_of_valence_states_at_300_K_per_cm3": 2.1e+20, "valence_top_at": "near k = (0.57, 0, −0.36)", "distance_to_the_next_valence_band_of_its_spin_eV": 0.0, "distance_to_the_valence_top_of_the_other_spin_eV": 0.26}, "ground_state": {"method": "r²SCAN+U", "program": "dft", "energy_above_hull_meV_per_atom": 123, "magnetic_order": "ferromagnetic", "kind_of_order_is_decided_in_this_method": false}, "notes_on_the_results": {"notes": ["Electrons, whose edge lies at Γ: 2.15 mₑ along c, 2.87 along b and 140 normal to the bc plane, with a harmonic mean of 3.66. Their density-of-states mass, that of one band with both spins which would hold as many carriers as all their valleys do, is 2.94 mₑ. At the edge's own wavevector, the next band of its spin lies 0.25 eV higher. Among the states within 0.1 eV of the edge, that vertical distance falls to about 0.04 eV. The other spin's edge lies about 0.57 eV higher.", "A check of the slopes at some points suggests that the interpolation makes the electrons about 8% too heavy.", "The remaining notes are on the crystal's structure and ground state.", "The magnetic order is undecided, since the lowest states are too close to rank with confidence.", "The gap depends on the order: in r²SCAN+U and on the same k-points, another state, with opposed spins and no net moment, has a gap that is 0.14 eV wider."], "on_the_method": {"known_error": "We have no test on magnets or on bands as narrow as its electrons' and holes', whose masses depend strongly on the functional and the U, and whose real carriers often hop as small polarons."}}, "run_times": {"this_property": ["r²SCAN+U single point with band energies, 6 runs (26 atoms, 120 k-points, spin-polarised): from 18 s (bands at 1 k-point) to 1.7 min (bands at 227 k-points) on 16 vCPUs, summing to 6.8 min.", "BoltzTraP2, band interpolation and Boltzmann transport (26 atoms, 15 bands, 530 irreducible k-points): 8 s on 4 vCPUs (Intel Xeon).", "Together these used 1.8 vCPU-hours."]}}